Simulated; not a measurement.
{"material": "amorphous SiO₂/largely crystalline HfO₂ with an oxide layer of 75% Ga and 25% Te", "family": "dipole layers between amorphous silica and largely crystalline hafnia", "design": {"dopant": "Te", "codopant": "Ga", "share": 75}, "added_cations_1e14_per_cm2": {"Ga": 5.44, "Te": 1.81}, "method": "Learned potentials made this structure. NEP89 quenched the two films, and PET-MAD relaxed them, and then, with every mass set to 25 u, melted the middle of the stack at 5000 K, held it at 3200 K for 4.5 ps, cooled it to 1400 K in 9 ps and then to 100 K, and relaxed it. r²SCAN at 500 eV (PAW, Γ point, dipole correction) then relaxed it for up to 12 steps, towards 0.12 eV/Å. Atoms tagged 0 stayed where the potentials put them, and those tagged 2 moved as one body. The undoped stacks' and crystalline oxides' values were calculated beforehand in the DFT code, with the same PAW files. A threshold shift is the vacuum step of a blank, which is the same stack with a layer of HfO₂, less this stack's.", "check_against_measurements": "This method missed its check: for six elements, differences between mean shifts were 0.32 V off, where 0.25 was allowed and predicting no change gives 0.44. That supports a large change's direction, and not its size. The other quantities are unchecked. No measured shift was compared for Ga. No measured shift was compared for Te.", "limits": "There is no silicon channel, gate metal or fixed charge, and the layer was put at the interface by hand. The potentials have no explicit long-range electrostatics. PET-MAD's energies favour large dipoles more than r²SCAN's do, so it probably exaggerates differences between layers. The slab's free faces can set its gap. The melt's height is fixed by an assumed volume for each oxide, which the added thickness mostly repeats.", "note": "This is one small glass. Its step scatters from glass to glass by 0.6 to 1.2 V, depending on the layer, so only the mean of many is a prediction. A state's shares are as the DFT code divides it among the atoms, and another division would give other shares.", "zero_of_the_shifts": "The blank only adds HfO₂ to HfO₂, which should shift nothing, yet its vacuum step lies 0.26 ± 0.05 V from that of the stack with no layer, for an unknown cause. So the zero of these shifts is unsure by about that much, and those from the blank were mostly more negative than the measured ones. This layer's mean shift is negative from the blank and positive from the stack with no layer, so the calculation doesn't show which way it moves a threshold.", "threshold_shift_of_all_cells_V": {"mean": -0.071, "standard_error": 0.067, "cells": 128, "mean_from_the_stack_with_no_layer": 0.193}, "r2SCAN": {"vacuum_step_hafnia_less_silica_eV": -1.342, "slab_gap_eV": 4.041, "highest_filled_state_shares": {"O": 0.95, "Si": 0.0, "Hf": 0.04, "Ga": 0.0, "Te": 0.0}, "lowest_empty_state_shares": {"O": 0.49, "Si": 0.01, "Hf": 0.09, "Ga": 0.08, "Te": 0.34}, "threshold_shift_V": -0.353, "largest_force_left_eV_per_angstrom": 0.072, "dopants": {"Ga": {"effective_coordination_number": 4.15, "oxygen_bond_angstrom": 1.887, "share_of_its_oxygens_on_Si": 0.17, "share_of_its_oxygens_on_Hf": 0.74}, "Te": {"effective_coordination_number": 2.98, "oxygen_bond_angstrom": 1.874, "share_of_its_oxygens_on_Si": 0.0, "share_of_its_oxygens_on_Hf": 0.67}}, "Si_O_Si_bridges": 43, "oxygens_on_one_Si": 10, "O_O_bonds": 0}, "structure_from_the_learned_potentials": {"cell_angstrom": [10.5, 10.5, 29.0], "elements": "O O O O O Si Si O O O O O O O Si O O Si O O O Si Si Si Si O O Si O O O Si O Si O O O O O O O Si O O O Si O Si O O Si Si O O Si O Si O O Si Si O O O Si O Si O O Si O Si O O O O Hf Hf O Hf Hf O O O O O O O O Hf O O Hf Hf O Hf O Hf Hf O O O Hf O Hf Hf O Hf O Hf O O O O Hf O Hf Hf O Hf O Hf O Hf O O O O O O O O O O O O O O O Hf Hf Hf O O Ga O O Ga O O O Ga O O O O Ga Te O Ga O Ga Te O O", "tags": "000100001100000111100001011101001111100100100110101111101101001110011110211212212211111222212122211111211222112122121222111211122212112221212112111111111111111111111", "positions_angstrom": [[8.595, 2.858, 5.216], [7.49, 2.323, 7.527], [4.572, 2.184, 7.811], [3.183, 7.586, 12.955], [8.938, 7.068, 8.468], [7.246, 3.088, 6.118], [4.482, 1.883, 6.222], [7.182, 4.684, 6.4], [7.544, 2.872, 11.669], [3.708, 0.623, 9.744], [0.291, 10.341, 7.881], [3.583, 8.041, 5.765], [9.866, 8.601, 6.175], [5.073, 6.066, 6.329], [10.054, 2.414, 5.819], [9.558, 4.248, 12.253], [1.519, 4.676, 11.838], [4.302, 2.066, 9.385], [3.266, 3.191, 10.025], [5.875, 2.416, 5.538], [7.478, 7.368, 6.366], [3.532, 6.531, 6.369], [8.811, 2.454, 8.449], [4.098, 8.62, 12.12], [6.568, 6.095, 6.903], [8.903, 3.625, 9.546], [1.72, 9.572, 10.167], [4.736, 3.017, 13.425], [2.935, 6.519, 7.889], [3.015, 5.797, 10.246], [10.207, 0.818, 5.481], [3.209, 9.513, 6.352], [3.916, 4.023, 12.462], [0.569, 8.946, 11.098], [8.934, 4.934, 14.911], [3.607, 2.272, 14.364], [8.994, 1.13, 9.363], [2.65, 5.409, 5.555], [6.499, 6.269, 8.524], [5.784, 2.191, 9.991], [4.184, 0.282, 5.977], [2.167, 3.931, 6.096], [0.818, 5.555, 9.421], [8.343, 9.506, 7.994], [10.048, 2.59, 7.429], [7.701, 6.73, 9.554], [5.284, 1.818, 12.496], [9.527, 10.202, 8.891], [7.918, 5.583, 10.699], [0.786, 3.398, 5.392], [2.678, 3.539, 11.546], [2.241, 2.648, 15.175], [9.761, 9.297, 10.22], [4.03, 8.6, 10.473], [1.466, 5.977, 10.865], [2.064, 4.099, 7.73], [3.19, 9.62, 9.532], [3.629, 10.083, 12.647], [1.741, 9.798, 5.757], [8.5, 4.079, 11.058], [8.673, 8.107, 7.199], [3.147, 9.31, 7.954], [0.799, 7.352, 11.379], [5.688, 8.493, 12.427], [7.029, 9.044, 11.664], [3.262, 2.797, 5.691], [2.335, 5.307, 8.801], [7.291, 8.073, 10.391], [6.893, 0.133, 11.261], [6.442, 1.697, 11.383], [8.175, 8.952, 12.82], [0.245, 10.005, 6.291], [4.015, 2.706, 23.717], [2.519, 0.203, 18.702], [7.266, 7.711, 18.926], [1.574, 2.705, 23.777], [6.358, 2.895, 18.489], [2.723, 4.454, 23.352], [9.223, 7.954, 21.763], [2.267, 9.048, 17.593], [0.135, 6.204, 22.253], [9.264, 9.71, 23.713], [10.069, 6.211, 19.965], [6.697, 6.293, 16.587], [2.862, 2.607, 19.768], [5.075, 9.574, 20.166], [5.42, 0.978, 18.427], [9.263, 2.709, 23.716], [6.822, 2.707, 23.77], [2.722, 0.954, 23.351], [6.503, 0.957, 21.952], [5.19, 6.256, 20.045], [7.969, 4.456, 23.344], [1.08, 6.096, 18.301], [1.574, 9.703, 23.776], [0.136, 2.706, 22.247], [9.226, 0.963, 21.759], [9.366, 0.924, 19.508], [1.435, 2.7, 18.391], [6.1, 9.064, 16.404], [9.574, 2.508, 14.791], [4.227, 6.96, 15.475], [2.722, 7.953, 23.353], [2.446, 2.466, 16.722], [7.556, 2.936, 14.925], [5.385, 6.207, 22.243], [6.499, 4.457, 21.953], [7.97, 7.956, 23.345], [0.638, 8.238, 18.52], [3.798, 4.513, 19.631], [3.975, 0.957, 21.765], [2.254, 9.261, 15.566], [6.823, 6.207, 23.769], [4.016, 9.709, 23.723], [9.279, 8.126, 19.484], [3.974, 7.96, 21.766], [2.352, 7.444, 14.845], [7.972, 0.957, 23.343], [1.251, 0.956, 21.961], [0.138, 9.704, 22.246], [8.087, 10.031, 18.815], [9.206, 4.232, 19.655], [5.133, 4.512, 18.12], [5.385, 2.706, 22.244], [0.434, 6.744, 14.534], [2.354, 4.519, 18.25], [10.386, 1.307, 17.694], [1.249, 4.457, 21.966], [1.576, 6.204, 23.784], [4.018, 6.207, 23.72], [0.052, 2.601, 20.113], [6.824, 9.707, 23.771], [4.095, 8.413, 18.183], [10.241, 9.748, 20.218], [9.22, 4.462, 21.76], [3.972, 4.46, 21.763], [9.264, 6.206, 23.724], [5.245, 2.894, 20.198], [1.251, 7.951, 21.964], [2.014, 0.514, 13.071], [5.384, 9.707, 22.247], [6.133, 9.53, 18.41], [9.682, 6.636, 17.222], [6.501, 7.958, 21.954], [8.334, 10.231, 14.057], [1.977, 2.149, 12.024], [2.036, 6.972, 16.804], [6.364, 6.09, 18.464], [2.584, 6.432, 19.755], [8.039, 2.429, 19.568], [7.235, 2.546, 16.737], [10.316, 4.024, 13.894], [9.527, 10.02, 15.354], [1.332, 1.286, 14.82], [1.498, 3.966, 14.611], [7.299, 1.156, 14.153], [3.916, 0.99, 19.718], [9.256, 6.769, 15.419], [0.609, 9.772, 12.49], [10.216, 1.109, 15.855], [5.874, 3.779, 14.233], [3.951, 7.716, 19.902], [5.983, 7.498, 15.337], [7.53, 4.749, 18.845], [10.47, 4.241, 18.137]]}, "structure_after_r2SCAN": {"cell_angstrom": [10.5, 10.5, 29.0], "elements": "O O O O O Si Si O O O O O O O Si O O Si O O O Si Si Si Si O O Si O O O Si O Si O O O O O O O Si O O O Si O Si O O Si Si O O Si O Si O O Si Si O O O Si O Si O O Si O Si O O O O Hf Hf O Hf Hf O O O O O O O O Hf O O Hf Hf O Hf O Hf Hf O O O Hf O Hf Hf O Hf O Hf O O O O Hf O Hf Hf O Hf O Hf O Hf O O O O O O O O O O O O O O O Hf Hf Hf O O Ga O O Ga O O O Ga O O O O Ga Te O Ga O Ga Te O O", "tags": "000100001100000111100001011101001111100100100110101111101101001110011110211212212211111222212122211111211222112122121222111211122212112221212112111111111111111111111", "positions_angstrom": [[8.595, 2.858, 5.216], [7.49, 2.323, 7.527], [4.572, 2.184, 7.811], [3.377, 7.44, 12.718], [8.938, 7.068, 8.468], [7.246, 3.088, 6.118], [4.482, 1.883, 6.222], [7.182, 4.684, 6.4], [7.615, 2.864, 11.628], [3.754, 0.562, 9.746], [0.291, 10.341, 7.881], [3.583, 8.041, 5.765], [9.866, 8.601, 6.175], [5.073, 6.066, 6.329], [10.054, 2.414, 5.819], [9.599, 4.298, 12.199], [1.575, 4.542, 11.88], [4.329, 2.008, 9.388], [3.263, 3.065, 10.078], [5.875, 2.416, 5.538], [7.478, 7.368, 6.366], [3.532, 6.531, 6.369], [8.811, 2.454, 8.449], [4.275, 8.547, 11.97], [6.568, 6.095, 6.903], [8.917, 3.65, 9.508], [1.859, 9.312, 10.178], [4.886, 2.914, 13.388], [2.935, 6.519, 7.889], [3.024, 5.731, 10.254], [10.207, 0.818, 5.481], [3.209, 9.513, 6.352], [3.988, 3.893, 12.467], [0.65, 8.854, 11.111], [9.26, 4.936, 14.83], [3.816, 2.113, 14.338], [8.99, 1.131, 9.362], [2.65, 5.409, 5.555], [6.499, 6.269, 8.524], [5.827, 2.156, 9.961], [4.184, 0.282, 5.977], [2.167, 3.931, 6.096], [0.821, 5.491, 9.458], [8.343, 9.506, 7.994], [10.048, 2.59, 7.429], [7.713, 6.719, 9.543], [5.416, 1.716, 12.459], [9.527, 10.202, 8.891], [7.911, 5.579, 10.686], [0.786, 3.398, 5.392], [2.722, 3.346, 11.619], [2.502, 2.627, 15.156], [9.865, 9.327, 10.23], [4.283, 8.552, 10.333], [1.489, 5.87, 10.905], [2.064, 4.099, 7.73], [3.293, 9.547, 9.521], [3.739, 9.979, 12.501], [1.741, 9.798, 5.757], [8.536, 4.096, 11.02], [8.673, 8.107, 7.199], [3.147, 9.31, 7.954], [0.79, 7.238, 11.422], [5.842, 8.484, 12.4], [7.176, 9.055, 11.64], [3.262, 2.797, 5.691], [2.335, 5.307, 8.801], [7.395, 8.077, 10.376], [7.035, 0.12, 11.189], [6.544, 1.666, 11.322], [8.318, 8.984, 12.801], [0.245, 10.005, 6.291], [4.344, 2.92, 23.495], [2.888, 0.34, 18.464], [7.605, 7.931, 18.691], [1.902, 2.919, 23.556], [6.702, 3.105, 18.259], [3.051, 4.668, 23.13], [9.552, 8.168, 21.541], [2.606, 9.26, 17.292], [0.463, 6.418, 22.031], [9.592, 9.923, 23.492], [10.412, 6.447, 19.744], [7.023, 6.485, 16.377], [3.184, 2.793, 19.581], [5.417, 9.746, 19.922], [5.756, 1.18, 18.209], [9.592, 2.923, 23.494], [7.15, 2.92, 23.549], [3.05, 1.168, 23.129], [6.831, 1.171, 21.731], [5.528, 6.476, 19.809], [8.297, 4.67, 23.123], [1.431, 6.308, 18.115], [1.902, 9.917, 23.554], [0.465, 2.92, 22.026], [9.554, 1.176, 21.538], [9.64, 1.136, 19.341], [1.738, 2.922, 18.23], [6.429, 9.241, 16.142], [9.806, 2.481, 14.477], [4.576, 7.135, 15.238], [3.051, 8.167, 23.132], [2.889, 2.605, 16.674], [7.818, 3.025, 14.707], [5.713, 6.421, 22.021], [6.827, 4.671, 21.732], [8.298, 8.169, 23.124], [1.015, 8.477, 18.26], [4.149, 4.712, 19.411], [4.304, 1.171, 21.544], [2.527, 9.35, 15.123], [7.151, 6.421, 23.547], [4.344, 9.923, 23.501], [9.627, 8.344, 19.214], [4.302, 8.174, 21.544], [2.661, 7.432, 14.629], [8.3, 1.171, 23.121], [1.579, 1.169, 21.74], [0.466, 9.918, 22.025], [8.406, 10.265, 18.558], [9.525, 4.455, 19.443], [5.468, 4.701, 17.888], [5.713, 2.92, 22.022], [0.765, 6.665, 14.399], [2.683, 4.721, 18.064], [10.66, 1.542, 17.56], [1.577, 4.671, 21.744], [1.904, 6.418, 23.562], [4.347, 6.421, 23.498], [0.364, 2.818, 19.916], [7.152, 9.921, 23.549], [4.416, 8.61, 17.915], [10.553, 9.952, 19.986], [9.549, 4.676, 21.539], [4.3, 4.674, 21.542], [9.592, 6.42, 23.503], [5.578, 3.104, 19.964], [1.579, 8.164, 21.743], [2.188, 0.29, 13.279], [5.713, 9.921, 22.026], [6.468, 9.735, 18.157], [10.018, 6.831, 17.037], [6.829, 8.171, 21.732], [8.504, 10.278, 14.028], [2.06, 1.982, 12.197], [2.398, 7.165, 16.606], [6.694, 6.305, 18.245], [2.93, 6.653, 19.544], [8.348, 2.673, 19.385], [7.664, 2.675, 16.554], [10.623, 4.021, 13.707], [9.701, 10.103, 15.328], [1.547, 1.286, 14.979], [1.742, 3.926, 14.583], [7.486, 1.21, 14.061], [4.246, 1.195, 19.476], [9.575, 6.782, 15.236], [0.762, 9.665, 12.517], [10.34, 1.242, 15.77], [6.028, 3.728, 14.145], [4.288, 7.952, 19.667], [6.328, 7.658, 15.1], [7.867, 4.971, 18.615], [10.802, 4.461, 17.942]]}, "run_times": ["melt and quench of 2 cells with the learned potential PET-MAD, 64 runs (165 atoms): 2,039 to 6,008 s each on 4 vCPUs (AMD EPYC, Intel Xeon).", "r²SCAN relaxation, 128 runs (165 atoms): 120 to 684 s each on 16 vCPUs (AMD EPYC, Intel Xeon).", "HSE06 single point, 4 runs (165 atoms): 611 to 783 s each on 16 vCPUs (AMD EPYC)."]}